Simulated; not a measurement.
{"formula": "La8O8Te3Se", "space_group": "P4/mmm", "property": "band gap under pressure", "method": {"name": "r²SCAN, from cells of slightly less and more volume with the shape and atoms relaxed, at 0 K", "program": "dft", "known_error": "In our tests of r²SCAN on nine mostly stiff crystals without moments, the gap's dE/d ln V was on average 1.0 eV from the measured one and its dE/dP 7 meV per GPa, though a soft crystal's error per GPa can be many times that."}, "notes": ["The slopes leave out spin–orbit coupling, which can change them.", "The remaining notes are on the crystal's structure and ground state.", "The gap in r²SCAN is typically 20 to 30% too narrow, by our tests.", "With spin–orbit coupling a gap in r²SCAN is usually too narrow, so it needn't be nearer the real one than the gap without."], "structure": {"cell": {"a": 4.105, "c": 26.143}, "sites": [["La", "2g", 0, 0, 0.1727], ["La", "2g", 0, 0, 0.3331], ["La", "2h", 0.5, 0.5, 0.0802], ["La", "2h", 0.5, 0.5, 0.4254], ["O", "4i", 0, 0.5, 0.1264], ["O", "4i", 0, 0.5, 0.3793], ["Te", "1a", 0, 0, 0], ["Te", "2h", 0.5, 0.5, 0.2529], ["Se", "1b", 0, 0, 0.5]], "relaxed_in": "r²SCAN", "starting_structure": "a calculated one from the Materials Project"}, "values": {"gap_slope_with_pressure_meV_per_GPa": 27.8, "gap_slope_with_log_volume_eV": -2.0, "least_direct_gap_slope_with_log_volume_eV": null, "hydrostatic_bulk_modulus_GPa": 71.8}, "ground_state": {"method": "r²SCAN", "program": "dft", "energy_above_hull_meV_per_atom": 4, "band_gap_eV": 2.39, "band_gap_with_spin_orbit_eV": 2.19, "magnetic_order": "none"}, "notes_on_the_results": {"notes": ["With 2% less and more volume (steps of 0.02 in ln V), and the shape and atoms relaxed, the pressure changes by +1.49 and −1.38 GPa, which is a bulk modulus of 71.8 GPa. Each 1% of volume changes a by 0.27% and c by 0.45%.", "The r²SCAN gap changes by +39 meV when squeezed and by −41 meV when stretched, so dE/d ln V is −2.00 eV and dE/dP is 27.8 meV per GPa.", "The least direct gap is given no slope, since the cell folds the bands of a smaller one."]}, "run_times": {"this_property": ["r²SCAN relaxation in a fixed cell, 5 runs (20 atoms, 98 k-points): from 13 s (1 step) to 31 s (4 steps) on 16 vCPUs (AMD EPYC), summing to 1.8 min.", "r²SCAN single point with band energies, 3 runs (20 atoms, 32 k-points, bands at 28 k-points): 11 to 13 s each on 16 vCPUs (AMD EPYC), summing to 36 s.", "Together these used 39 vCPU-minutes."]}}